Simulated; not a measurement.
{"formula": "Cr3NiSb4", "space_group": "P-3m1", "property": "magnetic ground state among collinear orders", "method": {"name": "r²SCAN", "program": "dft", "known_error": "On metals of V to Ni other than oxides and halides in our tests, it told rightly whether a magnet has a net moment or is an antiferromagnet in 82 of 96, made strong magnets' net moments 14% too large on average, and gave moments to 13 of 22 that have no magnetic order. Its competing phases and elements may have used any of our builds. Put on one zero, their energies agreed within 0.13 meV per atom in nine of ten, but about one magnetic run in fifty ended in another state."}, "notes": ["The moments are spins alone, and a site's is that within a sphere whose radius is about 0.4 of its atom's shortest bond.", "A label such as Cr1 counts that element's sites, in the structure's order.", "The values with spin–orbit coupling rest on a further run, with no atom moved and the spins started along c. All the others leave it out.", "The polarisation is averaged over about 0.1 eV.", "Moments that are too large can reverse the polarisation's sign, as they do in iron.", "r²SCAN puts the magnetic metals Cr, Fe and Co too low in energy beside many of their compounds, so one that has been made can seem unstable, most of all where that element is among its competing phases.", "In our tests r²SCAN made most magnetic metals' net moments too large, a few by over half. A weak moment can be several times too large, and even a large one may not be real.", "r²SCAN's large moments on Cr made several metals' volumes over 5% too large in our tests."], "caution": "Some of these results are doubtful; see the notes after them.", "structure": {"cell": {"a": 4.108, "c": 10.985}, "sites": [["Cr", "1a", 0, 0, 0], ["Cr", "2c", 0, 0, 0.254], ["Ni", "1b", 0, 0, 0.5], ["Sb", "2d", "1/3", "2/3", 0.1265], ["Sb", "2d", "1/3", "2/3", 0.6109]], "relaxed_in": "r²SCAN", "starting_structure": "a calculated one from the Materials Project"}, "values": {"magnetic_order": "ferrimagnetic", "kind_of_order_is_decided_in_this_method": true, "net_moment_μB_per_formula_unit": 4.4, "magnetisation_T": 0.32, "site_moments_μB": {"Cr1": -3.08, "Cr2": 3.34, "Ni": 0.58, "Sb2": -0.05}, "spin_polarisation_at_fermi_level_percent": 51, "with_spin_orbit": {"sizes_of_spin_moments_μB": {"Cr": {"from": 3.07, "to": 3.36}, "Ni": 0.58}, "net_spin_moment_μB_per_formula_unit": 4.43}, "without_it_on_the_same_k_points": {"sizes_of_spin_moments_μB": {"Cr": {"from": 3.07, "to": 3.35}, "Ni": 0.58}, "net_spin_moment_μB_per_formula_unit": 4.44}, "list_of_orders": [{"order": "the ground state's order (spins opposed in all of the Cr1–Cr2 pairs at 2.79 Å, none of the Cr1–Cr1 pairs at 4.11 Å and none of the Cr2–Cr2 pairs at 5.41 Å)", "energy_meV_per_magnetic_atom": -69}, {"order": "spins opposed in half of the Cr1–Cr2 pairs at 2.79 Å, none of the Cr1–Cr1 pairs at 4.11 Å and all of the Cr2–Cr2 pairs at 5.41 Å", "energy_meV_per_magnetic_atom": -18.2}, {"order": "parallel spins", "energy_meV_per_magnetic_atom": 0}]}, "ground_state": {"method": "r²SCAN", "program": "dft", "energy_above_hull_meV_per_atom": 23}, "notes_on_the_results": {"notes": ["By their coarse meshes of k-points, the list's energies can be several meV off.", "Spins are parallel out to 2.70 Å, and opposed in all of the Cr1–Cr2 pairs at 2.79 Å.", "This is the lowest state found from 18 collinear starts. The list's distances and energies, per Cr or Ni atom, are from rougher runs with fewer k-points, on one structure close to the final one. With the two compared states relaxed and with the full k-points, this state lies 22 meV per Cr or Ni atom below parallel spins. The list leaves out further states, from +5.1 up."]}}